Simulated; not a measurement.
{"formula": "In3Ga2Bi4", "space_group": "C2/m", "property": "electric field gradients and quadrupole couplings", "method": {"name": "r²SCAN+rVV10", "program": "dft", "known_error": "In our tests on 74 crystals, 83 quadrupole couplings of various elements lay typically 10% from the measured ones, and within 25% four times in five, though small ones can be far off."}, "notes": ["The gradients are for atoms at rest. Vzz is the tensor's principal value of largest size. A coupling is the size of eQVzz/h, for the isotope's tabulated quadrupole moment Q (Stone, IAEA, INDC(NDS)-0833, 2021, and for Bi arXiv:2503.19488). A site's number counts its element's sites in the structure's order. The gradients are calculated with harder PAW data than usual, which can change the gradients at elements other than Bi by about a tenth.", "Spin–orbit coupling is left out, which can move the gradients at and beside In and Bi. In our tests it moved some heavy elements' by next to nothing, and Bi's in Bi₂Se₃ by over half."], "caution": "Some of these results are doubtful; see the notes after them.", "values": {"sites": {"In1": {"Vzz_1e21_V_per_m2": 11.1, "asymmetry": 0.14, "isotope": "115In", "quadrupole_coupling_size_MHz": 207, "highest_NQR_line_MHz": 34.5}, "In2": {"Vzz_1e21_V_per_m2": 3.53, "asymmetry": 0.1, "isotope": "115In", "quadrupole_coupling_size_MHz": 65.9, "highest_NQR_line_MHz": 11.0}, "Ga": {"Vzz_1e21_V_per_m2": -1.09, "asymmetry": 0.3, "isotope": "69Ga", "quadrupole_coupling_size_MHz": 4.51, "highest_NQR_line_MHz": 2.29}, "Bi1": {"Vzz_1e21_V_per_m2": -8.17, "asymmetry": 0.58, "Vzz_axis": "at 45° to its shortest bond (to Ga)", "isotope": "209Bi", "quadrupole_coupling_size_MHz": 83.3, "highest_NQR_line_MHz": 13.5}, "Bi2": {"Vzz_1e21_V_per_m2": -11.3, "asymmetry": 0.28, "Vzz_axis": "at 62° to its shortest bond (to Ga)", "isotope": "209Bi", "quadrupole_coupling_size_MHz": 115, "highest_NQR_line_MHz": 19.1}}}, "structure": {"cell": {"a": 13.457, "b": 4.354, "c": 10.24, "beta": 122.85}, "sites": [["In", "2a", 0, 0, 0], ["In", "4i", 0.3687, 0, 0.3293], ["Ga", "4i", 0.2945, 0, 0.6532], ["Bi", "4i", 0.0707, 0, 0.3607], ["Bi", "4i", 0.3219, 0, 0.9525]], "relaxed_in": "r²SCAN+rVV10", "starting_structure": "a calculated one from the Alexandria database"}, "ground_state": {"method": "r²SCAN+rVV10", "program": "dft", "energy_above_hull_meV_per_atom": 92, "magnetic_order": "none"}, "notes_on_the_results": {"notes": ["By Löwdin's projections, Bi1's p orbital along the axis of Vzz holds 1.07 electrons, and the two across it 1.03 each on average; Bi2's p orbital along the axis of Vzz holds 1.07 electrons, and the two across it 1.02 each on average. These counts move charge from anions to cations, so they compare only between sites with like neighbours, and to about 0.03 electron. In our tests an imbalance of under 0.2 electron followed the gradient poorly.", "At In1, In2 and Ga, a coarser mesh of k-points may change the gradient by up to a quarter, or by 0.04 × 10²¹ V/m² where it is small."]}, "run_times": {"this_property": ["r²SCAN+rVV10 single point with electric field gradients, 2 runs (9 atoms, 800 eV cutoff): 76 s (800 k-points) and 2.1 min (1,600 k-points) on 16 vCPUs (AMD EPYC).", "r²SCAN+rVV10 single point (9 atoms, 400 k-points): 18 s on 16 vCPUs (AMD EPYC).", "Together these used 59 vCPU-minutes."]}}